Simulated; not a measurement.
{"formula": "KNa2SbCl6", "space_group": "R3", "property": "effective masses", "method": {"name": "r²SCAN+rVV10 without spin–orbit coupling or phonons, as the bare bands' conductivity masses, averaged over each edge's carriers at 300 K", "program": "The DFT code and BoltzTraP2 26.3.1", "known_error": "We have no test on bands as narrow as its holes', whose masses depend strongly on the functional, and whose real carriers often hop as small polarons, while in our tests the electrons' masses of 12 semiconductors were 8% off HSE06's."}, "notes": ["A carrier's mass is the harmonic mean over directions.", "The distance to the next band is the least at one k-point, among the states within 0.1 eV of the edge.", "Spin–orbit coupling on its heavy atoms can change the masses markedly.", "Values are capped at 50 mₑ. A heavier mass is only rough, and the interpolation's noise can make it far too light.", "Coordinates of k are in the reciprocal axes of the conventional cell.", "The remaining notes are on the crystal's structure and ground state.", "The gap of a halide in r²SCAN+rVV10 is typically 25 to 35% too narrow, by our tests.", "With spin–orbit coupling a gap in r²SCAN+rVV10 is usually too narrow, so it needn't be nearer the real one than the gap without."], "values": {"electron_mass_mₑ": 2.0, "electron_masses_by_direction_mₑ": {"in the ab plane": 1.7, "along c": 2.8}, "electron_density_of_states_mass_mₑ": 1.8, "effective_density_of_conduction_states_at_300_K_per_cm3": 6e+19, "conduction_bottom_at": "zone-boundary point k = (0, 0, 1.5)", "distance_to_the_next_conduction_band_eV": 0.23, "hole_mass_mₑ": 23, "hole_masses_by_direction_mₑ": {"in the ab plane": 18, "along c": "over 50"}, "hole_density_of_states_mass_mₑ": 25, "effective_density_of_valence_states_at_300_K_per_cm3": 3.2e+21, "valence_top_at": "near k = (0.33, 0, 0.17)", "distance_to_the_next_valence_band_eV": 1.08}, "structure": {"cell": {"a": 7.123, "c": 18.829}, "sites": [["K", "3a", 0, 0, 0], ["Na", "3a", 0, 0, 0.2002], ["Na", "3a", 0, 0, 0.7184], ["Sb", "3a", 0, 0, 0.5194], ["Cl", "9b", 0.0111, 0.3461, 0.7829], ["Cl", "9b", 0.079, 0.7141, 0.2748]], "relaxed_in": "r²SCAN+rVV10", "starting_structure": "a calculated one from the Alexandria database"}, "ground_state": {"method": "r²SCAN+rVV10", "program": "dft", "energy_above_hull_meV_per_atom": 35, "magnetic_order": "none"}, "notes_on_the_results": {"notes": ["Holes, whose edge lies at a point near k = (0.33, 0, 0.17): 17.6 mₑ in the ab plane and 53 along c, with a harmonic mean of 22.6. Their density-of-states mass, with all bands and valleys, is 25.4 mₑ. At the edge's own wavevector, the next band lies 1.17 eV lower. Among the states within 0.1 eV of the edge, that vertical distance falls to about 1.08 eV."]}, "run_times": {"this_property": ["r²SCAN+rVV10 single point with band energies, 3 runs (10 atoms, 50 k-points): from 6 s (bands at 1 k-point) to 21 s (bands at 40 k-points) on 4 vCPUs, summing to 37 s.", "r²SCAN+rVV10 single point with band energies, 3 runs (10 atoms, 50 k-points): from 13 s (bands at 225 k-points) to 24 s (bands at 320 k-points) on 16 vCPUs (Intel Xeon), summing to 55 s.", "BoltzTraP2, band interpolation and Boltzmann transport (10 atoms, 4 bands, 233 irreducible k-points): 5 s on 4 vCPUs (AMD EPYC).", "Together these used 17 vCPU-minutes."]}}